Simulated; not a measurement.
{"formula": "Na2PdCr2O8", "space_group": "P-1", "property": "electric field gradients and quadrupole couplings", "method": {"name": "r²SCAN", "program": "dft", "known_error": "In our tests on 74 crystals, 83 quadrupole couplings of various elements lay typically 10% from the measured ones, and within 25% four times in five, though small ones can be far off."}, "notes": ["The gradients are for atoms at rest. Vzz is the tensor's principal value of largest size. A coupling is the size of eQVzz/h, for the isotope's tabulated quadrupole moment Q (Stone, IAEA, INDC(NDS)-0833, 2021). A site's number counts its element's sites in the structure's order.", "The remaining notes are on the crystal's structure and ground state.", "In our tests on compounds of Rh, Ir, Pd, Pt or Au with oxygen or a halogen, the gap in r²SCAN was typically 30 to 50% narrower than HSE06's, which may itself be too wide."], "caution": "Some of these results are doubtful; see the notes after them.", "values": {"sites": {"Na": {"Vzz_1e21_V_per_m2": -0.56, "asymmetry": 0.36, "Vzz_axis": "at 51° to its shortest bond (to O)", "isotope": "23Na", "quadrupole_coupling_size_MHz": 1.4, "highest_NQR_line_MHz": 0.715}, "Pd": {"Vzz_1e21_V_per_m2": null}, "Cr": {"Vzz_1e21_V_per_m2": 0.88, "asymmetry": 0.97, "isotope": "53Cr", "quadrupole_coupling_size_MHz": 3.19, "highest_NQR_line_MHz": 1.83}, "O1": {"Vzz_1e21_V_per_m2": 3.29, "asymmetry": 0.69, "isotope": "17O", "quadrupole_coupling_size_MHz": 2.03, "highest_NQR_line_MHz": 0.567}, "O2": {"Vzz_1e21_V_per_m2": 6.63, "asymmetry": 0.81, "isotope": "17O", "quadrupole_coupling_size_MHz": 4.11, "highest_NQR_line_MHz": 1.12}, "O3": {"Vzz_1e21_V_per_m2": 6.65, "asymmetry": 0.11, "isotope": "17O", "quadrupole_coupling_size_MHz": 4.12, "highest_NQR_line_MHz": 1.23}, "O4": {"Vzz_1e21_V_per_m2": -3.7, "asymmetry": 0.31, "isotope": "17O", "quadrupole_coupling_size_MHz": 2.29, "highest_NQR_line_MHz": 0.675}}}, "structure": {"cell": {"a": 5.341, "b": 5.474, "c": 7.17, "alpha": 63.65, "beta": 90.77, "gamma": 73.31}, "sites": [["Na", "2i", 0.2367, 0.1858, 0.3278], ["Pd", "1a", 0, 0, 0], ["Cr", "2i", 0.3773, 0.3801, 0.769], ["O", "2i", 0.211, 0.7179, 0.6303], ["O", "2i", 0.2242, 0.2396, -0.0225], ["O", "2i", 0.3155, 0.6465, 0.1454], ["O", "2i", 0.3864, 0.2144, 0.6304]], "relaxed_in": "r²SCAN", "starting_structure": "a calculated one from the Open Quantum Materials Database"}, "ground_state": {"method": "r²SCAN", "program": "dft", "energy_above_hull_meV_per_atom": 5, "magnetic_order": "none"}, "notes_on_the_results": {"notes": ["In 10²¹ V/m², Vzz comes out as −16.2 (asymmetry 0.15) at Pd. That isn't given as a value, since it's what is left of large parts that cancel, on which our codes have disagreed.", "Where the asymmetry is near 1, Vzz's sign and axis say little.", "The remaining notes are on the crystal's structure and ground state.", "The crystal's relaxation moved far from the starting structure."]}, "run_times": {"this_property": ["r²SCAN single point with electric field gradients (13 atoms, 245 k-points): 13 s on 16 vCPUs (Intel Xeon)."]}}